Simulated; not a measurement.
{"formula": "GaSnO2Cl", "space_group": "P2_1/m", "property": "band gap", "method": {"name": "HSE06, without phonons or spin–orbit coupling, but for the values that name the coupling", "program": "our DFT code", "known_error": "In our tests on 31 oxides and halides of Zn, Cd, Ga, In, Ge, Sn or Sb, HSE06's gap was nearly always narrower than the measured one, by 0.55 eV on average."}, "notes": ["HSE06's band edges were sought on its k-mesh, at points where the ground state's bands lie at or near their edges, and where its own levels pointed to a narrower gap. So a place that symmetry doesn't fix is usually taken from those bands, and is only rough.", "The change that spin–orbit coupling makes to the gap is from HSE06 made self-consistent with it.", "Coordinates of k are in the reciprocal axes of the conventional cell."], "values": {"band_gap_eV": 3.99, "gap_type": "indirect", "valence_top_at": "zone-boundary point k = (0.5, 0, −0.5)", "conduction_bottom_at": "near k = (0.5, 0, −0.3)", "least_direct_gap_eV": 4.03, "least_direct_gap_at": "zone-boundary point k = (0.5, 0, −0.5)", "band_gap_with_spin_orbit_eV": 3.98, "least_direct_gap_with_spin_orbit_eV": 4.01}, "structure": {"cell": {"a": 7.18, "b": 3.819, "c": 7.329, "beta": 96.96}, "sites": [["Ga", "2e", 0.1412, 0.25, 0.0905], ["Sn", "2e", 0.6375, 0.25, 0.1774], ["O", "2e", 0.3702, 0.25, 0.9849], ["O", "2e", 0.8792, 0.25, 0.9983], ["Cl", "2e", 0.1901, 0.25, 0.3864]], "relaxed_in": "r²SCAN+rVV10", "starting_structure": "a calculated one from the Alexandria database"}, "ground_state": {"method": "r²SCAN+rVV10", "program": "our DFT code", "energy_above_hull_meV_per_atom": 91, "band_gap_eV": 3.28, "band_gap_with_spin_orbit_eV": 3.26, "magnetic_order": "none"}, "repeats": [{"of": "relaxation and ground state", "report": ["VASP relaxed GaSnO₂Cl again in r²SCAN+rVV10, from our DFT code's structure but with its own starting spins, with VASP's own PAW files and energies of the elements. Our DFT code's values are in brackets.", "It has space group P2_1/m, with a = 7.180 Å (7.180 Å), b = 3.832 Å (3.819 Å), c = 7.316 Å (7.329 Å), β = 96.89° (96.96°), and no atom shifted by more than 0.009 Å within the cell.", "Formation energy: −1.635 eV per atom (−1.641).", "Volume: 19.99 Å³ per atom (19.95).", "Gap in HSE06: 3.98 eV (3.99).", "Gap in r²SCAN+rVV10: 3.26 eV (3.28).", "For the gap, VASP ran HSE06 on a coarse k-mesh. Its gap is corrected by the change in our DFT code's from that mesh to the ground state's, which is under 0.01 eV."], "run_times": {"this_calculation": ["The learned potential PET-OMat, finite-difference Hessian to precondition DFT's relaxation, 2 runs (10 atoms): 7 to 9 s each on 4 vCPUs (Intel Xeon).", "Our DFT code, HSE06 single point with band energies (10 atoms, 12 k-points, bands at 2 k-points): 9 s on 16 vCPUs (Intel Xeon)."]}}], "notes_on_the_results": {"notes": ["At their nearest, the two edges' k-points lie 0.17 Å⁻¹ apart."]}, "run_times": {"this_property": ["Our DFT code, HSE06 single point with band energies, 2 runs (10 atoms): 13 s (30 k-points, bands at 2 k-points) and 21 s (45 k-points, bands at 8 k-points) on 16 vCPUs (Intel Xeon).", "Our DFT code, HSE06+SOC single point with band energies (10 atoms, 30 k-points, bands at 2 k-points): 1.8 min on 16 vCPUs (Intel Xeon).", "Together these used 38 vCPU-minutes."]}}